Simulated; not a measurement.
{"formula": "Cd(O2)Cl2", "space_group": "C2/m", "property": "refractive index and optical absorption", "method": {"name": "r²SCAN+rVV10 by independent particles, moved to HSE06's gap, without excitons, local fields, phonons or spin–orbit coupling", "program": "dft", "known_error": "We have no test on magnets, and in our tests on 54 other crystals with direct gaps over 1.2 eV, it missed the refractive index measured below the gap by 3% on average."}, "notes": ["In a magnet one shift for all transitions is crude, and those within an ion's own shell, which colour many such crystals, are missing. Local fields would lower the index and the absorption most for light polarised perpendicular to its layers. In our tests on four layered semiconductors, that index less the one within the layers was 0.2 to 0.6 too high, so a large birefringence may be half the real one, and a small one many times too small or of the wrong sign.", "Local fields, which are strong in an O–O pair, would lower the index most along its bond, and can halve the birefringence.", "The onsets share the error of HSE06's gap. We have no test on such magnets, and in our tests on 44 magnetic insulators of 3d metals HSE06 missed the measured gap by 0.7 eV on average.", "The remaining notes are on the crystal's structure and ground state.", "Where the moments lie on non-metals, the gap in r²SCAN+rVV10 can be far narrower than a hybrid functional's.", "r²SCAN+rVV10 can choose the wrong magnetic order, or give one to a crystal that really has none."], "caution": "Some of these results are doubtful; see the notes after them.", "values": {"refractive_index_at_long_wavelengths": 1.67, "electronic_permittivity": 2.79, "refractive_index_at_589_nm": 1.69, "refractive_index_at_589_nm_by_polarisation": {"at 23° from c": 1.63, "along b": 1.67, "at 15° from a": 1.77}, "birefringence_at_long_wavelengths": 0.128, "birefringence_at_589_nm": 0.136, "abbe_number": 47, "onset_of_direct_absorption_at_1_per_μm_eV": 4.97, "onset_above_band_gap_eV": 0.04, "onset_of_direct_absorption_at_10_per_μm_eV": 5.12, "direct_absorption_at_589_nm_per_μm": 0, "efficiency_of_an_ideal_solar_cell_0.5_μm_thick_by_direct_absorption_percent": 0.0}, "structure": {"cell": {"a": 6.645, "b": 3.824, "c": 8.503, "beta": 97.4}, "sites": [["Cd", "2a", 0, 0, 0], ["Cl", "4i", 0.3612, 0, 0.1705], ["O", "4i", 0.0801, 0, 0.4737]], "relaxed_in": "r²SCAN+rVV10", "starting_structure": "a calculated one from the Alexandria database"}, "ground_state": {"method": "r²SCAN+rVV10", "program": "dft", "energy_above_hull_meV_per_atom": 6, "magnetic_order": "antiferromagnetic"}, "notes_on_the_results": {"notes": ["Every transition is moved up by 1.81 eV, which makes the least direct gap 4.97 eV, as in HSE06. The band gap in HSE06 is 4.93 eV, and without phonons nothing is absorbed between the two.", "The transition across r²SCAN+rVV10's least direct gap is weak: its Kane energy 2|p|²/m is 0.11 eV, as a mean over polarisations. No transition at that point up to 3.0 eV higher has a mean Kane energy of 1 eV.", "Some polarisation reaches 1 per μm at 4.97 eV, but from 5.34 to 5.94 eV none does, and only at 6.00 eV do they all. The first polarisation lies along a and the last at 12° from c, 73° apart. In between, the strongest absorption falls back to 0.00 per μm, at 5.48 eV.", "Up to 12 eV, the mean ε₂, smoothed by 0.1 eV, has 5 peaks, of which the lowest in energy and the most prominent are 0.63 at 5.1 eV, 1.6 at 7.8 eV, 4.5 at 8.8 eV and 8.0 at 9.7 eV.", "A weaker band lies below the main absorption, and the onset at 1 per μm may be either's."]}, "run_times": {"this_property": ["HSE06 single point with band energies (10 atoms, 30 k-points, bands at 5 k-points, spin-polarised): 14 s on 16 vCPUs (AMD EPYC).", "r²SCAN+rVV10 single point with independent-particle optics (10 atoms, 200 k-points, 100-point k-mesh for the optics, 87 bands, k·p interpolation between the k-points, spin-polarised): 57 s on 16 vCPUs (Intel Xeon).", "r²SCAN+rVV10 single point with independent-particle optics (10 atoms, 200 k-points, 1 k-point for the optics, 20 empty bands, spin-polarised): 25 s on 16 vCPUs (Intel Xeon).", "Together these used 26 vCPU-minutes."]}}